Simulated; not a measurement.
{"formula": "Re3Ge7", "space_group": "Cmcm", "property": "orbital make-up of the electronic states", "method": {"name": "r²SCAN, with Löwdin's projections of the states", "program": "our DFT code", "known_error": "In our tests on 61 crystals, our DFT code and VASP agreed within 0.05 eV on a centre and 1 point on a share nine times in ten, but another choice of orbitals often changes a share by 10 to 60% of itself, and typically moves a centre by 0.1 eV, or by 0.3 for an early metal's d and 0.7 for a metal's p."}, "notes": ["Our DFT code projects the states on free atoms' orbitals, made orthogonal by Löwdin's method, and our own script averages over energy, so counts and shares are approximate.", "A shell's centre is the mean energy of the middle 80% of its filled states, over all its element's atoms, and its marks are the means around their 10% and 90% points. Its count includes its share of the bonds, so a formally empty shell has one too.", "Energies are from the Fermi level, and states are counted down to −12 eV, or −17 for Ge 4s and Ge 4p. A shell may have gaps between its marks, so its centre is a mean and needn't be a level. Weight in a distant band can pull a mark far out, and the centre too.", "Densities of states are of both spins, and are converged to about 5%, except beside narrow peaks and in dips. Those at the Fermi level are averaged over about 0.1 eV, so beside a steep edge they take in its tail.", "The rest of the states lies in shells that aren't named, such as most elements' outer s, or in no orbital, as between the atoms. Most metals' empty p shells aren't projected on, so their neighbours' counts and shares take in part of that weight.", "These states are calculated without spin–orbit coupling, which would split Re 5d."], "structure": {"cell": {"a": 3.251, "b": 9.022, "c": 22}, "sites": [["Re", "4c", 0, 0.0173, 0.25], ["Re", "8f", 0, 0.4264, 0.5594], ["Ge", "4c", 0, 0.734, 0.25], ["Ge", "8f", 0, 0.1455, 0.5312], ["Ge", "8f", 0, 0.1747, 0.1364], ["Ge", "8f", 0, 0.4399, 0.1622]], "relaxed_in": "r²SCAN", "starting_structure": "a calculated one from the Materials Project"}, "values": {"filled_shells": {"Re 5d": {"electrons_per_atom": 6.2, "centre_eV": -3.08, "lower_mark_eV": -6.9, "upper_mark_eV": -1.1}, "Ge 4s": {"electrons_per_atom": 1.4, "centre_eV": -9.07, "lower_mark_eV": -12.3, "upper_mark_eV": -3.8}, "Ge 4p": {"electrons_per_atom": 2.6, "centre_eV": -4.39, "lower_mark_eV": -10.0, "upper_mark_eV": -1.6}}, "states_at_the_fermi_level_per_eV_per_atom": 0.16, "mean_states_per_eV_per_atom_in_ranges_from_the_fermi_level": {"−1.5 to 0 eV": 0.33, "−0.3 to 0 eV": 0.15, "0 to 0.3 eV": 0.27, "0 to 1.5 eV": 0.37}, "shares_at_the_fermi_level_percent": {"Re 5d": 61, "Ge 4p": 26, "Ge 4s": 9, "the rest": 4}, "states_at_the_fermi_level_per_eV_per_atom_of_its_element": {"Re 5d": 0.32, "Ge 4s": 0.02, "Ge 4p": 0.058}}, "ground_state": {"method": "r²SCAN", "program": "our DFT code", "energy_above_hull_meV_per_atom": 31, "magnetic_order": "none"}, "notes_on_the_results": {"notes": ["Within 1.5 eV of the Fermi level the density of states, per eV and atom and averaged over about 0.1 eV, is highest (0.72) at −1.40 eV. Within 1.5 eV of the Fermi level it is lowest (0.078) at −0.65 eV."]}, "run_times": {"this_property": ["Our DFT code, r²SCAN single point with density of states (20 atoms, 432 k-points, 1,323-point k-mesh for the density of states): 90 s on 16 vCPUs (AMD EPYC)."]}}